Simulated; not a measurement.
{"formula": "Cs3Ce2ScTe6", "space_group": "C2/m", "property": "refractive index and optical absorption", "method": {"name": "r²SCAN+rVV10 by independent particles, moved to HSE06's gap, without excitons, local fields, phonons or spin–orbit coupling", "program": "dft", "known_error": "We have no test on magnets, and in our tests on 54 other crystals with direct gaps over 1.2 eV, it missed the refractive index measured below the gap by 3% on average."}, "notes": ["Spin–orbit coupling, which is left out, splits a partly filled f shell, and may change the gap and this spectrum markedly.", "The onsets share the error of HSE06's gap. We have no test on such magnets, and in our tests on 44 magnetic insulators of 3d metals HSE06 missed the measured gap by 0.7 eV on average.", "Coordinates of k are in the reciprocal axes of the conventional cell.", "The remaining notes are on the crystal's structure and ground state.", "r²SCAN leaves the 4f electron of trivalent Ce at the Fermi level, which can make an insulator a metal. A partly filled 4f shell has several states in r²SCAN, and a calculation can end in one that is up to 0.1 eV per atom above the lowest.", "r²SCAN+rVV10 can choose the wrong magnetic order, or give one to a crystal that really has none."], "caution": "Some of these results are doubtful; see the notes after them.", "structure": {"cell": {"a": 7.915, "b": 13.703, "c": 9.215, "beta": 106.66}, "sites": [["Cs", "2a", 0, 0, 0], ["Cs", "4g", 0, 0.3262, 0], ["Ce", "4h", 0, 0.1659, 0.5], ["Sc", "2d", 0, 0.5, 0.5], ["Te", "4i", 0.2515, 0, 0.6939], ["Te", "8j", 0.22, 0.3433, 0.6902]], "relaxed_in": "r²SCAN+rVV10", "starting_structure": "a calculated one from the Alexandria database"}, "values": {"refractive_index_at_long_wavelengths": 2.29, "electronic_permittivity": 5.25, "refractive_index_at_589_nm": 2.43, "refractive_index_at_589_nm_by_polarisation": {"perpendicular to the ab plane": 2.33, "along b": 2.48, "along a": 2.48}, "birefringence_at_long_wavelengths": 0.104, "birefringence_at_589_nm": 0.146, "abbe_number": null, "onset_of_direct_absorption_at_1_per_μm_eV": 3.48, "onset_above_band_gap_eV": 1.47, "onset_of_direct_absorption_at_10_per_μm_eV": 3.8, "direct_absorption_at_589_nm_per_μm": 0, "efficiency_of_an_ideal_solar_cell_0.5_μm_thick_by_direct_absorption_percent": 3.7}, "ground_state": {"method": "r²SCAN+rVV10", "program": "dft", "energy_above_hull_meV_per_atom": 15, "magnetic_order": "antiferromagnetic"}, "notes_on_the_results": {"notes": ["Every transition is moved up by 1.57 eV, which makes the least direct gap 2.49 eV, as in HSE06. The band gap in HSE06 is 2.01 eV, and without phonons nothing is absorbed between the two.", "The transition across r²SCAN+rVV10's least direct gap, at the zone-boundary point k = (0, 1, 0), is forbidden or nearly so: its Kane energy 2|p|²/m is under 0.01 eV. The first transition at that point whose mean Kane energy is 1 eV or more lies 1.35 eV higher.", "Direct absorption that is under 1 per μm, but can still matter in a thick piece, begins at the least direct gap of 2.49 eV.", "Some polarisation reaches 1 per μm at 2.61 eV, but from 2.65 to 3.47 eV none does, and only at 3.65 eV do they all. The first polarisation lies along b and the last perpendicular to the ab plane, 90° apart. In between, the strongest absorption falls back to 0.00 per μm, at 3.27 eV.", "Up to 9 eV, the mean ε₂, smoothed by 0.1 eV, has peaks of 8.2 at 4.1 eV, 6.0 at 4.9 eV and 7.3 at 7.0 eV.", "The mean index rises by 0.1344 from 656 to 486 nm, for an Abbe number of 10.6, which doesn't count, since the crystal absorbs at or near those wavelengths.", "Sunlight (AM1.5G) offers 14.3 mA/cm² above the band gap of 2.01 eV, of which a film 500 nm thick on a mirror, with no reflection at its front, absorbs 2.4 by direct transitions. With only the radiative loss of a perfect absorber with that gap, a film's efficiency would be 3.7%. With so indirect a gap a real film also absorbs with a phonon's help, as silicon does, and could be far more efficient. That is as uncertain as the absorption near the edge.", "The shift exceeds the gap that it corrects, so the strength of the absorption near the edge is uncertain. Where that absorption is strong, the index is uncertain too, even at long wavelengths. In a magnet one shift for all transitions is crude, and those within an ion's own shell, which colour many such crystals, are missing. If p, d or f levels of Te form a band edge, spin–orbit coupling mixes them, which can brighten a weak or forbidden transition, though not one that parity forbids, and can shrink the spread between polarisations. r²SCAN+rVV10 misplaces the f levels of Ce, so the transitions from or to them are unreliable.", "A weaker band lies below the main absorption, and the onset at 1 per μm may be either's.", "The remaining notes are on the crystal's structure and ground state.", "Beside the open 4f shell of trivalent Ce, the gap in r²SCAN+rVV10 usually opens at the 4f levels, and one of this size was typically a third of HSE06's in our tests."]}, "run_times": {"this_property": ["HSE06 single point with band energies (12 atoms, 18 k-points, bands at 4 k-points, spin-polarised): 12 min on 16 vCPUs (Intel Xeon).", "r²SCAN+rVV10 single point with independent-particle optics, 2 runs (12 atoms, 100 k-points, spin-polarised): 2.7 min (1 k-point for the optics, 51 empty bands) and 33 min (109 empty bands, k·p interpolation between the k-points) on 16 vCPUs (Intel Xeon).", "Together these used 13 vCPU-hours."]}}